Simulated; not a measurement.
{"formula": "V", "space_group": "P6_3/mmc", "property": "electric field gradients and quadrupole couplings", "method": {"name": "r²SCAN", "program": "dft", "known_error": "In our tests on 74 crystals, 83 quadrupole couplings of various elements lay typically 10% from the measured ones, and within 25% four times in five, though small ones can be far off."}, "notes": ["The gradients are for atoms at rest. Vzz is the tensor's principal value of largest size. A coupling is the size of eQVzz/h, for the isotope's tabulated quadrupole moment Q (Stone, IAEA, INDC(NDS)-0833, 2021). A site's number counts its element's sites in the structure's order."], "caution": "Some of these results are doubtful; see the notes after them.", "structure": {"cell": {"a": 4.929, "c": 7.74}, "sites": [["V", "2a", 0, 0, 0], ["V", "4f", "1/3", "2/3", 0.0623], ["V", "6h", 0.8284, 0.6568, 0.25]], "relaxed_in": "r²SCAN", "starting_structure": "a calculated one from the Alexandria database"}, "values": {"sites": {"V1": {"Vzz_1e21_V_per_m2": 8.05, "asymmetry": 0.0, "Vzz_axis": "along c", "isotope": "51V", "quadrupole_coupling_size_MHz": 10.1, "highest_NQR_line_MHz": 2.17}, "V2": {"Vzz_1e21_V_per_m2": 0.44, "asymmetry": 0.0, "Vzz_axis": "along c (towards a neighbouring V)", "isotope": "51V", "quadrupole_coupling_size_MHz": 0.553, "highest_NQR_line_MHz": 0.118}, "V3": {"Vzz_1e21_V_per_m2": -3.16, "asymmetry": 0.87, "Vzz_axis": "at right angles to c", "isotope": "51V", "quadrupole_coupling_size_MHz": 3.97, "highest_NQR_line_MHz": 0.782}}}, "ground_state": {"method": "r²SCAN", "program": "dft", "energy_above_hull_meV_per_atom": 96, "magnetic_order": "none"}, "notes_on_the_results": {"notes": ["By Löwdin's projections, V1's d orbitals hold 4.14 electrons, and dxy + dx²−y² − (dxz + dyz)/2 − dz² is −0.29, with z along the axis of Vzz; V2's d orbitals hold 3.88 electrons, and dxy + dx²−y² − (dxz + dyz)/2 − dz² is +0.02, with z along the axis of Vzz; V3's d orbitals hold 4.10 electrons, and dxy + dx²−y² − (dxz + dyz)/2 − dz² is +0.05, with z along the axis of Vzz. These counts move charge from anions to cations, so they compare only between sites with like neighbours, and to about 0.03 electron. A positive imbalance makes Vzz more positive, but uneven p orbitals, which aren't counted, often outweigh it.", "Where the asymmetry is near 1, Vzz's sign and axis say little.", "The remaining notes are on the crystal's structure and ground state.", "The crystal lies 96 meV per atom above another structure of this formula, a measured one (COD 4302557) in space group Im-3m."]}, "run_times": {"this_property": ["r²SCAN single point with electric field gradients (12 atoms, 1,521 k-points): 5 s on 16 vCPUs (AMD EPYC).", "r²SCAN single point with electric field gradients (12 atoms, 700 k-points): 19 s on 4 vCPUs (Intel Xeon).", "r²SCAN single point (12 atoms, 700 k-points): 43 s on 4 vCPUs (Intel Xeon).", "Together these used 5.5 vCPU-minutes."]}}